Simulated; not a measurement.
{"formula": "Rb2CaUS4", "space_group": "P2/m", "property": "magnetic ordering temperature, exchange couplings and magnons", "method": {"name": "r²SCAN+rVV10 fit to collinear orders' energies, with a classical Monte Carlo", "program": "The DFT code and UppASD 6.0.2", "known_error": "Our tests had too few crystals with such spins to give its error."}, "notes": ["These values belong to the calculated collinear order, which may well not be the real one, and another order would have others.", "The couplings are from the energies of collinear orders, with the relaxed crystal held. 16 runs were made, in cells of up to 32 atoms. The k-meshes have 24 to 48 points.", "The Curie–Weiss temperature is much rougher than an ordering temperature, and can have the wrong sign where couplings compete.", "With the same couplings, quantum spins S would have mean-field and Curie–Weiss temperatures (S + 1)/S times as large as these classical ones.", "The remaining notes are on the crystal's structure and ground state.", "A partly filled 5f shell has several states in r²SCAN, and a calculation can end in one that is up to 0.1 eV per atom above the lowest, with another gap and another ranking of the magnetic orders.", "The ground state's moments on uranium are the spins alone, without the orbital moments that spin–orbit coupling brings. The real moments on uranium, and their order, may be quite different, or they may vanish.", "r²SCAN puts the filled 5f levels of uranium too high and the empty ones too low, so the real gap may be much wider than r²SCAN's.", "r²SCAN+rVV10 can choose the wrong magnetic order, or give one to a crystal that really has none."], "caution": "Some of these results are doubtful; see the notes after them.", "values": {"curie_temperature_K": null}, "structure": {"cell": {"a": 7.075, "b": 4.156, "c": 7.932, "beta": 107.4}, "sites": [["Rb", "1a", 0, 0, 0], ["Rb", "1e", 0.5, 0.5, 0], ["Ca", "1f", 0, 0.5, 0.5], ["U", "1g", 0.5, 0, 0.5], ["S", "2m", 0.2483, 0, 0.6934], ["S", "2n", 0.2786, 0.5, 0.3055]], "relaxed_in": "r²SCAN+rVV10", "starting_structure": "a calculated one from the Alexandria database"}, "ground_state": {"method": "r²SCAN+rVV10", "program": "dft", "energy_above_hull_meV_per_atom": 0, "magnetic_order": "ferromagnetic", "kind_of_order_is_decided_in_this_method": false}, "notes_on_the_results": {"notes": ["Because of the f moments of U, none of the figures below is given as a value.", "They are fitted to E = −Σ J e·e over pairs of unit vectors, so a positive J favours parallel spins. There are 5 couplings, out to 8.3 Å, which take in those of longer bonds. Of the couplings, 1 is too small to tell from none, and taken as none. The fit misses the energies by 0.03 meV per spin, where those energies span 14 meV per spin. The spins are U 2.0 μB, by the orders' net moments. Spin–orbit coupling is left out, and the functional describes the f moments of U badly, so what follows may be far from the truth.", "The chief couplings in meV, each with the first atom's number of such neighbours: U–U +7.04 (2 at 4.16 Å), +0.18 (2 at 7.08 Å), −0.08 (4 at 8.21 Å), +0.11 (2 at 8.31 Å).", "All of one atom's couplings add up to: U +14.4 meV.", "In the model this order is stable against every small turn, so no spiral, canting or other order lies lower.", "In a classical Monte Carlo (UppASD) it orders at 3.7 K, against 56 K in mean field. Its couplings of over a twentieth of the strongest join the spins only into chains. The Monte Carlo's figure then rests on what little holds the order together, and on the shape of the sample that was simulated, so it isn't given as a value. Whether and where the real crystal orders would also depend on quantum fluctuations and on the anisotropy, which is left out. The Curie–Weiss temperature is +56 K for these classical spins.", "Magnons, by UppASD's linear spin-wave theory without anisotropy: their band is 29 meV wide, and some spins twist almost freely, at least in one direction, so no stiffness is given for the long waves.", "The remaining notes are on the crystal's structure and ground state.", "The magnetic order is undecided, since the lowest states are too close to rank with confidence."]}, "run_times": {"this_property": ["r²SCAN+rVV10 single point, 16 runs (spin-polarised): from 11 s (16 atoms, 48 k-points) to 56 s (32 atoms, 24 k-points) on 16 vCPUs, summing to 6.0 min.", "UppASD, classical Heisenberg Monte Carlo temperature scan with the model's ground state and spin waves (1 spin and 5 couplings per cell, supercells of some thousands of spins): 23 s on 16 vCPUs (AMD EPYC).", "Together these used 1.7 vCPU-hours."]}}